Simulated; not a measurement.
{"formula": "HgSc2S4", "space_group": "Fd-3m", "property": "effective masses", "method": {"name": "r²SCAN without spin–orbit coupling or phonons, as the bare bands' conductivity masses, averaged over each edge's carriers at 300 K", "program": "The DFT code and BoltzTraP2 26.3.1"}, "notes": ["The distance to the next band is the least at one k-point, among the states within 0.1 eV of the edge.", "Spin–orbit coupling on its heavy atoms can change the masses markedly.", "Spin–orbit coupling splits a degenerate valence top, and in our tests on nine cubic crystals made the holes' density-of-states mass 1.8 times lighter."], "caution": "Some of these results are doubtful; see the notes after them.", "structure": {"origin_choice": 2, "cell": {"a": 10.793}, "sites": [["Hg", "8a", 0.125, 0.125, 0.125], ["Sc", "16d", 0.5, 0.5, 0.5], ["S", "32e", 0.2609, 0.2609, 0.2609]], "relaxed_in": "r²SCAN", "starting_structure": "a calculated one, made by putting other elements into a structure from the Materials Project or the Crystallography Open Database and relaxing it with the learned potential PET-OMat"}, "values": {"electron_mass_mₑ": 0.16, "electron_density_of_states_mass_mₑ": 0.14, "effective_density_of_conduction_states_at_300_K_per_cm3": 1.3e+18, "conduction_bottom_at": "Γ", "distance_to_the_next_conduction_band_eV": 1.33, "hole_mass_mₑ": 0.78, "hole_density_of_states_mass_mₑ": 2.1, "effective_density_of_valence_states_at_300_K_per_cm3": 7.4e+19, "valence_top_at": "Γ", "distance_to_the_next_valence_band_eV": 0.0}, "ground_state": {"method": "r²SCAN", "program": "dft", "energy_above_hull_meV_per_atom": 0, "magnetic_order": "none"}, "notes_on_the_results": {"notes": ["Three bands meet at the valence top, to within 5 meV.", "The gap of these bands, 0.54 eV, is well under HSE06's with spin–orbit coupling, 1.10, so a light band's mass is probably too light.", "The remaining notes are on the crystal's structure and ground state.", "Without spin–orbit coupling, a narrow gap in r²SCAN of a compound of Sb, Te, Hg or Tl can be too wide as well as too narrow."], "on_the_method": {"known_error": "These bands' gap is far from HSE06's, which our tests don't cover, and a light band's mass can then be off by a factor of two or more."}}, "run_times": {"this_property": ["r²SCAN single point with band energies (14 atoms, 4×4×4 k-mesh, bands at 16 k-points): 8 s on 4 vCPUs (Intel Xeon).", "r²SCAN single point with band energies, 5 runs (14 atoms, 4×4×4 k-mesh): from 6 s (bands at 74 k-points) to 13 s (bands at 320 k-points) on 16 vCPUs, summing to 46 s.", "BoltzTraP2, band interpolation and Boltzmann transport (14 atoms, 4 bands, 229 irreducible k-points): 9 s on 4 vCPUs (Intel Xeon).", "Together these used 13 vCPU-minutes."]}}